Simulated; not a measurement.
{"formula": "TlNiO3", "space_group": "P2_1/c", "property": "orbital make-up of the electronic states", "method": {"name": "r²SCAN+U (U = 2.4 eV on Ni), with Löwdin's projections of the states", "program": "our DFT code", "known_error": "In our tests on eleven compounds of Cr to Ni, VASP's U, which acts on other orbitals than our DFT code's, gave the d states 1 to 9 points more of the valence edge, in one made the lowest empty state another band's, and moved the d states' centre up by up to 0.4 eV and the anion's p down by up to 0.6 in the five where those were compared, while another choice of orbitals often changes a share by 10 to 60% of itself."}, "notes": ["Our DFT code projects the states on free atoms' orbitals, made orthogonal by Löwdin's method, and our own script averages over energy, so counts and shares are approximate.", "A shell's centre is the mean energy of the middle 80% of its filled states, over all its element's atoms, and its marks are the means around their 10% and 90% points. Its count includes its share of the bonds, so a formally empty shell has one too.", "What a shell has below the lowest energy that is counted, as in the 2s bands of N, O and F, is left out, so its count can be short.", "Energies are from the valence-band top, and states are counted down to −12 eV, or −17 for Tl 6s. A shell may have gaps between its marks, so its centre is a mean and needn't be a level. Weight in a distant band can pull a mark far out, and the centre too.", "The U lowers the filled states of the shell that it acts on and raises the empty ones, so these figures depend on its size.", "The shares of the highest filled and the lowest empty state are means over any states that are degenerate with them. Those within 0.3 eV can differ, since a flatter band nearby can outweigh that state.", "The rest of the states lies in shells that aren't named, such as most elements' outer s, or in no orbital, as between the atoms. Most metals' empty p shells aren't projected on, so their neighbours' counts and shares take in part of that weight.", "These states are calculated without spin–orbit coupling, which would split Tl 6p.", "The remaining notes are on the crystal's structure and ground state.", "In our tests on oxides of divalent Mn or Ni, the gap in r²SCAN with a U was mostly too narrow, by up to 1.8 eV.", "r²SCAN+U can choose the wrong magnetic order, or give one to a crystal that really has none."], "caution": "The crystal's structure or ground state is in some doubt; see the notes after the results.", "values": {"filled_shells": {"Tl 6s": {"electrons_per_atom": 0.8, "centre_eV": -5.61, "lower_mark_eV": -7.0, "upper_mark_eV": -3.0}, "Tl 6p": {"electrons_per_atom": 0.7, "centre_eV": -3.6, "lower_mark_eV": -6.2, "upper_mark_eV": -1.5}, "Ni 3d": {"electrons_per_atom": 8.1, "centre_eV": -3.62, "lower_mark_eV": -5.8, "upper_mark_eV": -1.4}, "O 2p": {"electrons_per_atom": 4.9, "centre_eV": -2.99, "lower_mark_eV": -6.2, "upper_mark_eV": -0.9}}, "shares_within_0.3_eV_of_the_valence_band_top_percent": {"O 2p": 76, "Ni 3d": 20, "the rest": 3}, "shares_within_0.3_eV_of_the_conduction_band_bottom_percent": {"O 2p": 55, "Ni 3d": 36, "Tl 6p": 1, "Tl 6s": 1, "the rest": 7}, "shares_of_the_highest_filled_state_percent": {"O 2p": 77, "Ni 3d": 20, "the rest": 2}, "shares_of_the_lowest_empty_state_percent": {"O 2p": 52, "Ni 3d": 37, "Tl 6p": 2, "Tl 6s": 1, "the rest": 8}, "other_spins_edge_below_the_valence_band_top_eV": 0.58, "other_spins_edge_above_the_conduction_band_bottom_eV": 0.49, "top_and_bottom_have_opposite_spins": false}, "structure": {"cell": {"a": 5.262, "b": 5.383, "c": 9.226, "beta": 124.81}, "sites": [["Tl", "4e", 0.2328, 0.0498, 0.7485], ["Ni", "2a", 0, 0, 0], ["Ni", "2d", 0.5, 0, 0.5], ["O", "4e", 0.1572, 0.1969, 0.4464], ["O", "4e", 0.2487, 0.7128, 0.4403], ["O", "4e", 0.3647, 0.0454, 0.2603]], "relaxed_in": "r²SCAN+U (U = 2.4 eV on Ni)", "starting_structure": "a measured one from the Crystallography Open Database"}, "ground_state": {"method": "r²SCAN+U", "program": "our DFT code", "energy_above_hull_meV_per_atom": 49, "magnetic_order": "ferromagnetic"}, "notes_on_the_results": {"notes": ["The remaining notes are on the crystal's structure and ground state.", "The gap depends on the magnetic order: on the k-points of the final runs in r²SCAN+U, an order with opposed spins at +18.0 meV per Ni has a gap about 0.6 eV wider than the given order's.", "The electrons with a U may settle in several states, and this is the lowest that a search found in this cell."]}, "run_times": {"this_property": ["Our DFT code, r²SCAN+U single point with density of states (20 atoms, 144 k-points, 968-point k-mesh for the density of states, spin-polarised): 2.4 min on 16 vCPUs (AMD EPYC)."]}}